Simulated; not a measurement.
{"formula": "Sc6CO2N3", "space_group": "C2/m", "property": "orbital make-up of the electronic states", "method": {"name": "r²SCAN, with Löwdin's projections of the states", "program": "our DFT code", "known_error": "In our tests on 61 crystals, our DFT code and VASP agreed within 0.05 eV on a centre and 1 point on a share nine times in ten, but another choice of orbitals often changes a share by 10 to 60% of itself, and typically moves a centre by 0.1 eV, or by 0.3 for an early metal's d and 0.7 for a metal's p."}, "notes": ["Our DFT code projects the states on free atoms' orbitals, made orthogonal by Löwdin's method, and our own script averages over energy, so counts and shares are approximate.", "A shell's centre is the mean energy of the middle 80% of its filled states, over all its element's atoms, and its marks are the means around their 10% and 90% points. Its count includes its share of the bonds, so a formally empty shell has one too.", "What a shell has below the lowest energy that is counted, as in the 2s bands of N, O and F, is left out, so its count can be short.", "Energies are from the Fermi level, and states are counted down to −12 eV. A shell may have gaps between its marks, so its centre is a mean and needn't be a level. Weight in a distant band can pull a mark far out, and the centre too.", "Densities of states are of both spins, and are converged to about 5%, except beside narrow peaks and in dips. Those at the Fermi level are averaged over about 0.1 eV, so beside a steep edge they take in its tail.", "The rest of the states lies in shells that aren't named, such as most elements' outer s, or in no orbital, as between the atoms. Most metals' empty p shells aren't projected on, so their neighbours' counts and shares take in part of that weight.", "The d shell of Sc is wide enough to take in part of the neighbours' states, so its weight in the filled states and at the Fermi level can be too high."], "structure": {"cell": {"a": 5.521, "b": 9.56, "c": 5.522, "beta": 109.49}, "sites": [["Sc", "4i", 0.243, 0, 0.746], ["Sc", "8j", 0.2493, 0.1638, 0.2568], ["C", "2a", 0, 0, 0], ["O", "4g", 0, 0.3337, 0], ["N", "2d", 0, 0.5, 0.5], ["N", "4h", 0, 0.1672, 0.5]], "relaxed_in": "r²SCAN", "starting_structure": "a calculated one from the Alexandria database"}, "values": {"filled_shells": {"Sc 3d": {"electrons_per_atom": 1.5, "centre_eV": -3.97, "lower_mark_eV": -6.9, "upper_mark_eV": -1.3}, "C 2p": {"electrons_per_atom": 3.5, "centre_eV": -2.48, "lower_mark_eV": -4.3, "upper_mark_eV": -1.9}, "O 2p": {"electrons_per_atom": 5.0, "centre_eV": -6.16, "lower_mark_eV": -6.8, "upper_mark_eV": -4.7}, "N 2p": {"electrons_per_atom": 4.3, "centre_eV": -4.09, "lower_mark_eV": -5.2, "upper_mark_eV": -3.1}}, "states_at_the_fermi_level_per_eV_per_atom": 0.14, "mean_states_per_eV_per_atom_in_ranges_from_the_fermi_level": {"−1.5 to 0 eV": 0.056, "−0.3 to 0 eV": 0.12, "0 to 0.3 eV": 0.16, "0 to 1.5 eV": 0.26}, "shares_at_the_fermi_level_percent": {"Sc 3d": 86, "N 2p": 6, "C 2p": 3, "O 2p": 3, "the rest": 2}, "states_at_the_fermi_level_per_eV_per_atom_of_its_element": {"Sc 3d": 0.24, "C 2p": 0.056, "O 2p": 0.025, "N 2p": 0.032}}, "ground_state": {"method": "r²SCAN", "program": "our DFT code", "energy_above_hull_meV_per_atom": 0, "magnetic_order": "none"}, "notes_on_the_results": {"notes": ["Within 1.5 eV of the Fermi level the density of states, per eV and atom and averaged over about 0.1 eV, is highest (0.39) at the upper end of that range. Unaveraged, it is under 0.002, as in a gap or a very light band, from about −1.43 to −1.13 eV."]}, "run_times": {"this_property": ["Our DFT code, r²SCAN single point with density of states (12 atoms, 448 k-points, 2,925-point k-mesh for the density of states): 42 s on 16 vCPUs (AMD EPYC)."]}}